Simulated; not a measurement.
{"formula": "FeCoGa", "space_group": "I4mm", "property": "surface energy and work function", "of": {"face": "(1 1 0)", "termination": "FeCoGa, with FeCoGa at 2.05 Å beneath it as cut"}, "method": {"name": "r²SCAN on a slab", "program": "dft", "known_error": "In our r²SCAN tests on four faces of Fe and Ni, work functions were 0.25 to 1.0 eV too low, and Fe's mean surface energy matched measurement; other magnets' are untested."}, "notes": ["The slab was started in the crystal's magnetic order, and no other was tried at the face.", "The surface stress is rough: in our test on one face of a metal, it went from 0.8 to 1.9 N/m with the mesh and the thickness.", "The moments are sizes, for each element's outermost atoms, however deep those lie. Each is within a sphere whose radius is about 0.4 of its atom's shortest bond, so a change in that bond at the face changes the value by that alone.", "The cut breaks 11.3 Co–Co (2.90 Å), 11.3 Co–Ga (2.53 Å), 11.3 Fe–Co (2.43 Å), 11.3 Fe–Fe (2.90 Å), 11.3 Fe–Ga (2.58 Å) and 11.3 Ga–Ga (2.90 Å) bonds per nm², for the two new faces together.", "The slab is bare and stoichiometric. A learned potential (PET-OMat) chose its cut and starting positions, from which r²SCAN relaxed it. A reconstruction may have been missed, and no other thickness was tried.", "The remaining notes are on the crystal's structure and ground state.", "r²SCAN puts the magnetic metals Cr, Fe and Co too low in energy beside many of their compounds, so one that has been made can seem unstable, most of all where that element is among its competing phases.", "r²SCAN can give a metal moments that are too large, or that the real one lacks, and can choose the wrong order."], "values": {"surface_energy_J_per_m2": 1.58, "work_function_eV": 4.74, "tensile_surface_stress_averaged_over_directions_N_per_m": 3.2, "outer_atoms_move_out_from_slab_middle_A": {"Fe": -0.04, "Co": -0.05, "Ga": 0.25}, "moment_within_spheres_of_topmost_atoms_μB": {"Fe": 3.0, "Co": 1.84}, "their_moment_within_spheres_in_the_crystal_μB": {"Fe": 2.84, "Co": 1.71}}, "structure": {"cell": {"a": 2.898, "c": 8.673}, "sites": [["Fe", "2a", 0, 0, 0], ["Co", "2a", 0, 0, 0.3504], ["Ga", "2a", 0, 0, 0.6798]], "relaxed_in": "r²SCAN", "starting_structure": "a calculated one from the Alexandria database", "slab": {"atoms": 36, "thickness_A": 12.3, "surface_cell": {"a": 4.1, "b": 8.67, "gamma": 90.0}}}, "ground_state": {"method": "r²SCAN", "program": "dft", "energy_above_hull_meV_per_atom": 93, "magnetic_order": "antiferromagnetic"}, "run_times": {"this_property": ["The learned potential PET-OMat, first guess at the structure, which DFT may not use (6 atoms): 9 s on 4 vCPUs (AMD EPYC).", "The learned potential PET-OMat, screening and relaxations of candidate slabs, 3 runs (at most 96 atoms): from 21 s (1 face) to 1.9 min (12 faces) on 16 vCPUs (AMD EPYC), summing to 2.9 min.", "r²SCAN relaxation in a fixed cell, 4 runs (spin-polarised, cell with vacuum): from 22 s (12 atoms, 169 k-points, 4 steps) to 80 s (24 atoms, 91 k-points, 5 steps) on 16 vCPUs, summing to 3.4 min.", "r²SCAN single point, 8 runs (spin-polarised): from 10 s (6 atoms, 2,888 k-points) to 3.1 min (24 atoms, 190 k-points, cell with vacuum) on 16 vCPUs, summing to 9.0 min.", "Together these used 4.1 vCPU-hours.", "These runs were for 4 cuts of its faces together."]}}